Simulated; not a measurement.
{"formula": "RbKTcF6", "space_group": "P-31c", "property": "electric field gradients and quadrupole couplings", "method": {"name": "r²SCAN", "program": "dft", "known_error": "In our tests on 74 crystals, none a known magnet or with a U, 83 quadrupole couplings lay typically 10% from the measured ones, but small ones can be far off, and in four salts with nearly degenerate d orbitals Fe's Mössbauer splittings were mostly 1.6 to 3 times too large."}, "notes": ["The gradients are for atoms at rest. Vzz is the tensor's principal value of largest size. A coupling is the size of eQVzz/h, for the isotope's tabulated quadrupole moment Q (Stone, IAEA, INDC(NDS)-0833, 2021).", "The gradients are those of the magnetic state, whose order, uneven filling of the orbitals or slight distortion can give a site a gradient or an asymmetry that the structure's symmetry forbids. Where it makes a site's atoms differ, the largest is given. An NQR line leaves out the hyperfine field of that order, which would split it.", "The remaining notes are on the crystal's structure and ground state.", "r²SCAN can choose the wrong magnetic order, or give one to a crystal that really has none."], "caution": "The crystal's structure or ground state is in some doubt; see the notes after the results.", "values": {"sites": {"Rb": {"Vzz_1e21_V_per_m2": 2.55, "asymmetry": 0.0, "isotope": "87Rb", "quadrupole_coupling_size_MHz": 8.22, "highest_NQR_line_MHz": 4.11}, "K": {"Vzz_1e21_V_per_m2": 3.25, "asymmetry": 0.0, "Vzz_axis": "along c", "isotope": "39K", "quadrupole_coupling_size_MHz": 4.75, "highest_NQR_line_MHz": 2.37}, "Tc": {"Vzz_1e21_V_per_m2": 1.4, "asymmetry": 0.0, "isotope": "99Tc", "quadrupole_coupling_size_MHz": 4.36, "highest_NQR_line_MHz": 0.727}, "F": {"Vzz_1e21_V_per_m2": 10.5, "asymmetry": 0.12}}}, "structure": {"cell": {"a": 6.587, "c": 8.455}, "sites": [["Rb", "2c", "1/3", "2/3", 0.25], ["K", "2b", 0, 0, 0], ["Tc", "2d", "2/3", "1/3", 0.25], ["F", "12i", 0.0951, 0.4164, 0.6209]], "relaxed_in": "r²SCAN", "starting_structure": "a calculated one from the Alexandria database"}, "ground_state": {"method": "r²SCAN", "program": "dft", "energy_above_hull_meV_per_atom": 45, "magnetic_order": "ferromagnetic", "kind_of_order_is_decided_in_this_method": false}, "notes_on_the_results": {"notes": ["The remaining notes are on the crystal's structure and ground state.", "The magnetic order is undecided, since the lowest states are too close to rank with confidence.", "The gap depends on the order: in r²SCAN and on the same k-points, another state, with opposed spins and no net moment, has a gap that is 0.07 eV wider.", "Without a U, the gap in r²SCAN of a compound with moments on an open d shell can be several times too narrow."]}, "run_times": {"this_property": ["r²SCAN single point with electric field gradients (18 atoms, 150 k-points, spin-polarised): 22 s on 16 vCPUs (Intel Xeon)."]}}